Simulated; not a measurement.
{"formula": "CuGaCrSe4", "space_group": "P4_122", "property": "orbital make-up of the electronic states", "method": {"name": "r²SCAN, with Löwdin's projections of the states", "program": "our DFT code", "known_error": "In our tests on 61 crystals, our DFT code and VASP agreed within 0.05 eV on a centre and 1 point on a share nine times in ten, but another choice of orbitals often changes a share by 10 to 60% of itself, and typically moves a centre by 0.1 eV, or by 0.3 for an early metal's d and 0.7 for a metal's p."}, "notes": ["Our DFT code projects the states on free atoms' orbitals, made orthogonal by Löwdin's method, and our own script averages over energy, so counts and shares are approximate.", "A shell's centre is the mean energy of the middle 80% of its filled states, over all its element's atoms, and its marks are the means around their 10% and 90% points. Its count includes its share of the bonds, so a formally empty shell has one too.", "Energies are from the Fermi level, and states are counted down to −12 eV, or −17 for Ga 4s, Ga 4p, Cr 3d and Se 4p. A shell may have gaps between its marks, so its centre is a mean and needn't be a level. Weight in a distant band can pull a mark far out, and the centre too.", "Densities of states are of both spins, and are converged to about 5%, except beside narrow peaks and in dips. Those at the Fermi level are averaged over about 0.1 eV, so beside a steep edge they take in its tail.", "The rest of the states lies in shells that aren't named, such as most elements' outer s, or in no orbital, as between the atoms. Most metals' empty p shells aren't projected on, so their neighbours' counts and shares take in part of that weight.", "These states are calculated without spin–orbit coupling, which would split Se 4p.", "The remaining notes are on the crystal's structure and ground state.", "Without a U, r²SCAN can turn an insulating sulfide or selenide with moments into a metal, as r²SCAN did GaV₄S₈ in our tests, though most such metals had no gap in HSE06 either.", "r²SCAN can give a metal moments that are too large, or that the real one lacks, and can choose the wrong order."], "caution": "The crystal's structure or ground state is in some doubt; see the notes after the results.", "structure": {"cell": {"a": 7.414, "c": 10.466}, "sites": [["Cu", "4c", 0.2493, 0.2493, 0.375], ["Ga", "4a", 0, 0.2489, 0], ["Cr", "4b", 0.5, 0.2542, 0], ["Se", "8d", 0.0164, 0.2563, 0.7537], ["Se", "8d", 0.2551, 0.4897, 0.9912]], "relaxed_in": "r²SCAN", "starting_structure": "a calculated one from the Open Quantum Materials Database"}, "values": {"filled_shells": {"Cu 3d": {"electrons_per_atom": 9.6, "centre_eV": -2.21, "lower_mark_eV": -3.5, "upper_mark_eV": -0.9}, "Ga 4s": {"electrons_per_atom": 1.1, "centre_eV": -6.79, "lower_mark_eV": -13.6, "upper_mark_eV": -2.6}, "Ga 4p": {"electrons_per_atom": 1.8, "centre_eV": null, "lower_mark_eV": null, "upper_mark_eV": -1.5}, "Cr 3d": {"electrons_per_atom": 4.8, "centre_eV": -1.98, "lower_mark_eV": -4.6, "upper_mark_eV": -0.7}, "Se 4p": {"electrons_per_atom": 4.5, "centre_eV": -2.78, "lower_mark_eV": -5.3, "upper_mark_eV": -0.6}}, "states_at_the_fermi_level_per_eV_per_atom": 0.54, "mean_states_per_eV_per_atom_in_ranges_from_the_fermi_level": {"−1.5 to 0 eV": 0.9, "−0.3 to 0 eV": 0.7, "0 to 0.3 eV": 0.41, "0 to 1.5 eV": 0.098}, "shares_at_the_fermi_level_percent": {"Se 4p": 69, "Cu 3d": 18, "Cr 3d": 8, "Ga 4p": 1, "the rest": 3}, "states_at_the_fermi_level_per_eV_per_atom_of_its_element": {"Cu 3d": 0.69, "Ga 4s": 0.008, "Ga 4p": 0.055, "Cr 3d": 0.31, "Se 4p": 0.65}}, "ground_state": {"method": "r²SCAN", "program": "our DFT code", "energy_above_hull_meV_per_atom": 84, "magnetic_order": "ferromagnetic", "kind_of_order_is_decided_in_this_method": false}, "notes_on_the_results": {"notes": ["Part of Ga 4p lies far down, among the s bands, which pull its lower mark down to −13.4 eV, and can pull its centre too, which comes out at −6.35 eV, so neither is given as a value.", "Within 1.5 eV of the Fermi level the density of states, per eV and atom and averaged over about 0.1 eV, is highest (1.44) at the lower end of that range. Unaveraged, it is under 0.002, as in a gap or a very light band, from about +0.52 to +1.37 eV.", "The remaining notes are on the crystal's structure and ground state.", "The magnetic order is undecided, since the lowest states are too close to rank with confidence.", "The ground state's Fermi level lies about 0.5 eV below a gap of about 0.9 eV, with 4 holes between them for every 28 atoms."]}, "run_times": {"this_property": ["Our DFT code, r²SCAN single point with density of states (28 atoms, 100 k-points, 567-point k-mesh for the density of states, spin-polarised): 13 min on 16 vCPUs (Intel Xeon)."]}}